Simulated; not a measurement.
{"formula": "MgGa2Te3Se", "space_group": "P1", "property": "orbital make-up of the electronic states", "method": {"name": "r²SCAN+rVV10, with Löwdin's projections of the states", "program": "our DFT code", "known_error": "In our tests on 61 crystals, our DFT code and VASP agreed within 0.05 eV on a centre and 1 point on a share nine times in ten, but another choice of orbitals often changes a share by 10 to 60% of itself, and typically moves a centre by 0.1 eV, or by 0.3 for an early metal's d and 0.7 for a metal's p."}, "notes": ["Our DFT code projects the states on free atoms' orbitals, made orthogonal by Löwdin's method, and our own script averages over energy, so counts and shares are approximate.", "A shell's centre is the mean energy of the middle 80% of its filled states, over all its element's atoms, and its marks are the means around their 10% and 90% points. Its count includes its share of the bonds, so a formally empty shell has one too.", "Energies are from the valence-band top, and states are counted down to −17 eV. A shell may have gaps between its marks, so its centre is a mean and needn't be a level. Weight in a distant band can pull a mark far out, and the centre too.", "The shares of the highest filled and the lowest empty state are means over any states that are degenerate with them. Those within 0.3 eV can differ, since a flatter band nearby can outweigh that state.", "The rest of the states lies in shells that aren't named, such as most elements' outer s, or in no orbital, as between the atoms. Most metals' empty p shells aren't projected on, so their neighbours' counts and shares take in part of that weight.", "These states are calculated without spin–orbit coupling, which would split Se 4p and Te 5p.", "The remaining notes are on the crystal's structure and ground state.", "The gap in r²SCAN+rVV10 is typically 20 to 30% too narrow, by our tests.", "With spin–orbit coupling a gap in r²SCAN+rVV10 is usually too narrow, so it needn't be nearer the real one than the gap without."], "values": {"filled_shells": {"Ga 4s": {"electrons_per_atom": 1.1, "centre_eV": -6.78, "lower_mark_eV": -11.9, "upper_mark_eV": -4.3}, "Ga 4p": {"electrons_per_atom": 1.9, "centre_eV": null, "lower_mark_eV": null, "upper_mark_eV": -1.3}, "Te 5s": {"electrons_per_atom": 1.7, "centre_eV": -10.56, "lower_mark_eV": -11.3, "upper_mark_eV": -6.5}, "Te 5p": {"electrons_per_atom": 4.5, "centre_eV": -1.94, "lower_mark_eV": -4.7, "upper_mark_eV": -0.4}, "Se 4p": {"electrons_per_atom": 4.7, "centre_eV": -2.5, "lower_mark_eV": -5.2, "upper_mark_eV": -0.8}}, "shares_within_0.3_eV_of_the_valence_band_top_percent": {"Te 5p": 81, "Se 4p": 10, "Ga 4p": 4, "Te 5s": 2, "Ga 4s": 1, "the rest": 3}, "shares_within_0.3_eV_of_the_conduction_band_bottom_percent": {"Te 5p": 35, "Ga 4s": 34, "Ga 4p": 9, "Se 4p": 7, "Te 5s": 2, "the rest": 14}, "shares_of_the_highest_filled_state_percent": {"Te 5p": 78, "Se 4p": 14, "Ga 4p": 3, "Te 5s": 2, "the rest": 2}, "shares_of_the_lowest_empty_state_percent": {"Te 5p": 42, "Ga 4s": 36, "Ga 4p": 5, "Se 4p": 4, "the rest": 12}}, "structure": {"cell": {"a": 6.035, "b": 6.106, "c": 7.112, "alpha": 115.06, "beta": 113.86, "gamma": 91.01}, "sites": [["Mg", "1a", 0, 0, 0], ["Ga", "1a", 0.5273, 0.5286, 0.0087], ["Ga", "1a", 0.7612, 0.2862, 0.5197], ["Te", "1a", 0.1496, 0.1425, 0.7354], ["Te", "1a", 0.4024, 0.8855, 0.2875], ["Te", "1a", 0.9106, 0.4336, 0.2848], ["Se", "1a", 0.621, 0.6266, 0.7463]], "relaxed_in": "r²SCAN+rVV10", "starting_structure": "a calculated one from the Open Quantum Materials Database"}, "ground_state": {"method": "r²SCAN+rVV10", "program": "our DFT code", "energy_above_hull_meV_per_atom": 43, "magnetic_order": "none"}, "notes_on_the_results": {"notes": ["Part of Ga 4p lies far down, among the s bands, which pull its lower mark down to −11.4 eV, and can pull its centre too, which comes out at −4.61 eV, so neither is given as a value."]}, "run_times": {"this_property": ["Our DFT code, r²SCAN+rVV10 single point with density of states (7 atoms, 5×5×5 k-mesh, 1,210-point k-mesh for the density of states): 72 s on 16 vCPUs (AMD EPYC)."]}}